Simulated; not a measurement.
{"formula": "K5H3S5O14", "space_group": "C2/m", "property": "effective masses", "method": {"name": "r²SCAN without spin–orbit coupling or phonons, as the bare bands' conductivity masses, averaged over each edge's carriers at 300 K", "program": "The DFT code and BoltzTraP2 26.3.1"}, "notes": ["A carrier's mass is the harmonic mean over directions.", "The distance to the next band is the least at one k-point, among the states within 0.1 eV of the edge.", "A density-of-states mass gives the effective density of states at 300 K, and can lie under the conductivity mass where a band isn't parabolic.", "Values are capped at 50 mₑ. A heavier mass is only rough, and the interpolation's noise can make it far too light.", "Coordinates of k are in the reciprocal axes of the conventional cell.", "The remaining notes are on the crystal's structure and ground state.", "The gap in r²SCAN is typically 20 to 30% too narrow, by our tests."], "caution": "Some of these results are doubtful; see the notes after them.", "structure": {"cell": {"a": 20.554, "b": 5.865, "c": 14.576, "beta": 103.29}, "sites": [["K", "2a", 0, 0, 0], ["K", "2c", 0, 0, 0.5], ["K", "4i", 0.2076, 0, 0.1294], ["K", "4i", 0.2204, 0, 0.6146], ["K", "4i", 0.4164, 0, 0.2856], ["K", "4i", 0.4218, 0, 0.8016], ["H", "4i", 0.1185, 0, 0.87], ["H", "4i", 0.3337, 0, 0.0461], ["H", "4i", 0.4007, 0, 0.5794], ["S", "4i", 0.0476, 0, 0.2901], ["S", "4i", 0.1599, 0, 0.3455], ["S", "4i", 0.1805, 0, 0.8524], ["S", "4i", 0.3692, 0, 0.4874], ["S", "4i", 0.3928, 0, 0.0211], ["O", "4i", 0.0378, 0, 0.1869], ["O", "4i", 0.2268, 0, 0.9443], ["O", "4i", 0.2978, 0, 0.4833], ["O", "4i", 0.4443, 0, 0.1087], ["O", "8j", 0.0218, 0.209, 0.3257], ["O", "8j", 0.1071, 0.2929, 0.0349], ["O", "8j", 0.1081, 0.2926, 0.5521], ["O", "8j", 0.1758, 0.2098, 0.2961], ["O", "8j", 0.1834, 0.2078, 0.7979]], "relaxed_in": "r²SCAN", "starting_structure": "a measured one from the Crystallography Open Database"}, "values": {"electron_mass_mₑ": 13, "electron_masses_by_direction_mₑ": {"along b": 5.1, "at 8° from [10−1]": 39, "at 23° from the normal to the ab plane": "over 50"}, "electron_density_of_states_mass_mₑ": 6.4, "effective_density_of_conduction_states_at_300_K_per_cm3": 4.1e+20, "conduction_bottom_at": "Γ", "distance_to_the_next_conduction_band_eV": 0.03, "hole_mass_mₑ": "over 50", "hole_masses_by_direction_mₑ": {"along b": "over 50", "at 24° from [101]": "over 50", "at 4° from [10−1]": "over 50"}, "hole_density_of_states_mass_mₑ": 19, "effective_density_of_valence_states_at_300_K_per_cm3": 2.1e+21, "valence_top_at": "zone-boundary point k = (0.5, 0.5, 0)", "distance_to_the_next_valence_band_eV": 0.0}, "ground_state": {"method": "r²SCAN", "program": "dft", "energy_above_hull_meV_per_atom": 105, "magnetic_order": "none"}, "notes_on_the_results": {"notes": ["Electrons, whose edge lies at Γ: 5.09 mₑ along b, 39.4 at 8° from [10−1] and 57 at 23° from the normal to the ab plane, with a harmonic mean of 12.5. Their density-of-states mass, with all bands and valleys, is 6.44 mₑ. At the edge's own wavevector, the next band lies 0.08 eV higher. Among the states within 0.1 eV of the edge, that vertical distance falls to about 0.03 eV.", "Holes, whose edge lies at the zone-boundary point k = (0.5, 0.5, 0): 54 mₑ along b, 97 at 24° from [101] and 2000 at 4° from [10−1], with a harmonic mean of 100. Their density-of-states mass, with all bands and valleys, is 19.1 mₑ. At the edge's own wavevector, the next band lies 0.02 eV lower. Among the states within 0.1 eV of the edge, that vertical distance falls to zero."], "on_the_method": {"known_error": "We have no test on bands as narrow as its electrons' and holes', whose masses depend strongly on the functional, and whose real carriers often hop as small polarons."}}, "run_times": {"this_property": ["r²SCAN single point with band energies, 5 runs (54 atoms, 15 k-points): from 7 s (bands at 1 k-point) to 4.2 min (bands at 320 k-points) on 16 vCPUs, summing to 7.9 min.", "BoltzTraP2, band interpolation and Boltzmann transport (54 atoms, 4 bands, 68 irreducible k-points): 2 s on 4 vCPUs (Intel Xeon).", "Together these used 2.1 vCPU-hours."]}}